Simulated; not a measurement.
{"formula": "Ag6MgF8", "space_group": "R-3", "property": "dielectric response", "method": {"name": "r²SCAN perturbation theory, at 0 K", "program": "dft", "known_error": "In our tests against measurements, in r²SCAN, electronic permittivities under 5, in transition metals' compounds, were typically 10% off (4 crystals), and static ones under 20 were 4% off (85, mostly measured at room temperature)."}, "notes": ["In our tests on crystals that have gaps under 1.5 eV and no Pb or Bi, the electronic permittivity was up to 40% off.", "The indices and the reflectance, at normal incidence, hold well below the gap and above the vibrations, and the polarisability is by Clausius and Mossotti's relation. A single permittivity is a mean over directions, and the single index and the reflectance follow from the mean electronic permittivity. The principal indices are listed lowest first, and the birefringence is their spread.", "Tensors have x along a and y in the plane of a and b, and a Born tensor is that of the atom at its site's listed position, with a row for each direction of the field. An element's sites are numbered in the structure's order.", "The listed frequencies are harmonic, at Γ and transverse, with each degenerate set given once. Stability away from Γ wasn't calculated.", "The remaining notes are on the crystal's structure and ground state.", "r²SCAN puts Cu's and Ag's filled d levels too high, so such a compound's gap is typically 1 to 2 eV too narrow, and can close."], "caution": "Some of these results are doubtful; see the notes after them.", "structure": {"cell": {"a": 7.069, "c": 14.085}, "sites": [["Ag", "18f", 0.0004, 0.4228, 0.9063], ["Mg", "3a", 0, 0, 0], ["F", "6c", 0, 0, 0.3508], ["F", "18f", 0.0296, 0.7875, 0.9191]], "relaxed_in": "r²SCAN", "starting_structure": "a calculated one from the Alexandria database"}, "values": {"static_permittivity": 11.3, "electronic_permittivity": 3.59, "ionic_permittivity": 7.67, "refractive_index": 1.9, "principal_refractive_indices": [1.873, 1.873, 1.939], "birefringence": 0.066, "reflectance_below_the_gap": 0.096, "electronic_polarisability_Å3_per_formula_unit": 22.5, "static_permittivity_tensor": [[10.9, 0, 0], [0, 10.9, 0], [0, 0, 12.0]], "electronic_permittivity_tensor": [[3.51, 0, 0], [0, 3.51, 0], [0, 0, 3.76]], "born_charges_e": [{"site": "Ag", "mean": 1.36, "tensor": [[1.48, -0.07, -0.13], [-0.06, 1.28, 0], [-0.18, -0.05, 1.31]]}, {"site": "Mg", "mean": 2.2, "tensor": [[2.25, 0.06, 0], [-0.06, 2.25, 0], [0, 0, 2.11]]}, {"site": "F1", "mean": -1.34, "tensor": [[-1.4, 0.04, 0], [-0.04, -1.4, 0], [0, 0, -1.23]]}, {"site": "F2", "mean": -1.28, "tensor": [[-1.23, -0.12, -0.02], [-0.09, -1.35, -0.15], [0, -0.13, -1.25]]}], "infrared_active_frequencies_cm-1": [57, 77, 85, 88, 134, 147, 169, 197, 223, 223, 273, 307, 424, 435], "permittivity_that_each_adds": [1.39, 0.19, 0.79, 0.09, 1.22, 1.6, 0.35, 0.49, 0.06, 0.82, 0.07, 0.16, 0.17, 0.29], "other_optical_frequencies_cm-1": [40, 50, 69, 70, 110, 121, 141, 153, 200, 209, 244, 283, 318, 418], "highest_polar_longitudinal_frequency_cm-1": 472}, "ground_state": {"method": "r²SCAN", "program": "dft", "energy_above_hull_meV_per_atom": 24, "magnetic_order": "none"}, "notes_on_the_results": {"notes": ["The least direct gap is only 1.16 eV in r²SCAN, whose gaps are usually too narrow, so the electronic permittivity and the figures that grow with it may be too large. In our tests r²SCAN's ε∞ was 7% above measurement in GaAs, but 29% in Cu₂O, whose band edge has d states.", "Of the 7.67 that the ions add to the mean permittivity, 1.60 comes from the vibration at 147 cm⁻¹ (kinetic energy 85% F and 13% Ag), 1.39 from that at 57 cm⁻¹ (91% Ag) and 1.22 from that at 134 cm⁻¹ (68% F and 25% Ag). The polar vibrations' mean frequency, weighted by what each adds and taken over inverse squares, is 100 cm⁻¹.", "The lowest optical vibration's kinetic energy is 87% Ag and 13% F, and the highest one's 55% Mg and 45% F.", "The structure's symmetry forbids piezoelectricity."]}, "run_times": {"this_property": ["r²SCAN DFPT Γ-point phonons, permittivity and Born charges with their ground state (15 atoms, 5×5×5 k-mesh, further k-points of its own for the field's response): 63 s on 16 vCPUs (AMD EPYC)."]}}